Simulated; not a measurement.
{"formula": "NaLa(CO3)2", "space_group": "Pmc2_1", "property": "spin–orbit splittings at the band edges", "method": {"name": "r²SCAN with spin–orbit coupling", "program": "dft", "known_error": "In our tests on 11 semiconductors with no atom heavier than tellurium, r²SCAN's split-off energies were typically 5% under the measured ones (in Carrier and Wei, arXiv:cond-mat/0403409), while its gaps are usually too narrow, and its spin splittings have had only one test against measurement (Sakano et al., arXiv:1205.3005)."}, "notes": ["The bands, and so the gap, were made self-consistent with spin–orbit coupling, with no atom moved.", "Coordinates of k are in the reciprocal axes of the conventional cell.", "The remaining notes are on the crystal's structure and ground state.", "The gap in r²SCAN is typically 20 to 30% too narrow, by our tests."], "structure": {"cell": {"a": 5.171, "b": 6.439, "c": 7.188}, "sites": [["Na", "2a", 0, 0.0231, 0], ["La", "2b", 0.5, 0.365, 0.2986], ["C", "2a", 0, 0.4675, 0.969], ["C", "2b", 0.5, 0.0863, 0.7161], ["O", "2a", 0, 0.3557, 0.3866], ["O", "2b", 0.5, 0.2673, 0.6385], ["O", "4c", 0.2174, 0.3788, 0.0049], ["O", "4c", 0.288, 0.0081, 0.2527]], "relaxed_in": "r²SCAN", "starting_structure": "a calculated one from the Materials Project"}, "values": {"r²SCAN_gap_without_the_coupling_eV": 4.75, "r²SCAN_gap_with_the_coupling_eV": 4.74, "valence_top_at": "zone-boundary point k = (0, 0.5, 0)", "conduction_bottom_at": "Γ", "valence_spin_splitting_meV": 0, "valence_spin_splitting_coefficient_α_eV_Å": "under 0.05", "conduction_spin_splitting_meV": 0, "conduction_spin_splitting_coefficient_α_eV_Å": "under 0.05"}, "ground_state": {"method": "r²SCAN", "program": "dft", "energy_above_hull_meV_per_atom": 0, "magnetic_order": "none"}, "notes_on_the_results": {"notes": ["Without the coupling, neither edge is a threefold level that lies clear of the other bands, so no split-off energy is given.", "Spins at the valence edge: the band's two branches lie within 1 meV of each other. Near the zone-boundary point k = (0, 0.5, 0) they have no splitting that is linear in k, or one with a coefficient under 0.05 eV Å.", "Spins at the conduction edge: the band's two branches lie within 1 meV of each other. Near Γ they have no splitting that is linear in k, or one with a coefficient under 0.05 eV Å. The fit gives about 0.034, which is too small to be resolved here."]}, "run_times": {"this_property": ["r²SCAN+SOC single point with band energies (20 atoms, 48 k-points, with a search for the band edges over many further k-points): 41 s on 16 vCPUs (AMD EPYC)."]}}